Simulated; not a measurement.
{"step": "Ru(cyclo[CCHCHCHCHCH])(chd)* → Ru(chd)* + cyclo[CCHCHCHCHCH]*", "abbreviations": {"chd": "1,3-cyclohexadiene, C6H8"}, "face": "CsCl-type RuSi(110)", "about": "Part of a network of reactions for the thermal atomic layer deposition of RuSi on itself. The slab was cut from the crystal at rev-vdW-DF2's lattice (a = 2.931 Å), and is 6.3 Å thick, with its lowest 50% of atoms held and Ru and Si outermost. In rev-vdW-DF2 it had the lowest surface energy of 8 endings of 5 low-index faces that aren't polar, each in its smallest cell, at chemical potentials midway between those of the film's equilibria with its two neighbouring solids. In rev-vdW-DF2's tests of this slab with Cl, CO and an adatom, a finer k-mesh than the energies' moved an energy of adsorption by up to 0.03 eV (1.5%), a wider cell (where the site was the same) by 0.02 eV (1.1%), and more held layers by 0.04 eV (2.2%), where the percentages are of those energies' mean size. The film is taken to be this form of the crystal, though it may grow in another, or be amorphous.", "method": "Plane-wave PAW DFT in our DFT code. rev-vdW-DF2 made the structures and vibrations, from starts that learned potentials proposed, and r²SCAN+rVV10, optB88-vdW and RPBE are single points on those structures. optB88-vdW is close kin to rev-vdW-DF2, so their agreement shows little, and RPBE has no dispersion, so it binds large fragments too weakly. A star marks what is adsorbed. Each fragment is alone in its cell on a clean face, where a film that grows is crowded and rough. Energies are electronic, with no zero-point energy unless they say so. The slab is Ru56Si56, with its lowest 56 atoms held, in a cell of 1.70 nm² by 25 Å, with a dipole correction. Its k-mesh is 2×2 shifted for structures and 3×3 for energies, which are extrapolated from a Gaussian smearing of 0.2 eV. Each energy had a search for lower electronic states. rev-vdW-DF2's also tested for a magnet, and the other methods have spin only where it found one. Wavenumbers are with the slab held still, so by the reduced mass the stretch of a bond to one of its atoms is too low, by up to about half where that atom is much the lighter. Reactants and products are each at their lowest found, and apart, from runs that aren't among those timed here. Atoms count as bonded within 1.22 times the sum of their covalent radii plus 0.1 Å, and hollows of different stacking aren't told apart.", "search": "The learned potential PET-MAD began 32 scans, and refined the lowest, which it also tried at 24 other places. Another learned potential climbed from 32 copies of the lowest tops. DFT tried 3 of the lowest paths, and a lower one may exist. Moves between sites and conformers are taken to be faster than the step. One calculator jumped between all these structures, which is the likely cause of any warning on its trajectory's energy.", "known_errors": ["Against 15 barriers of small molecules on Ru, Rh, Ir and NiAl, derived from measurements (three are those of functionals that match molecular beams, one of them RPBE), the mean absolute error was 0.41 eV (46% of the mean size) in rev-vdW-DF2, 0.50 (55%) in r²SCAN+rVV10, 0.35 (39%) in optB88-vdW and 0.16 (18%) in RPBE. On average rev-vdW-DF2 put the 7 from the gas 0.56 eV (77%) too low, the 5 splittings on the surface 0.29 eV (31%) too low and the 3 recombinations 0.28 eV (22%) too high. In rev-vdW-DF2, 29 differences between them of over 0.2 eV (0.87 on average) were 58% off, and 86% had the right sign. So rev-vdW-DF2 missed our pass mark (0.2 eV and 25%, with differences under 50% off and 85% right in sign). RPBE met it. Trends between faces are barely tested. No measured case had a halogen, a precursor or a large ligand, or was on Mo or a silicide.", "In all 26 whole reactions that were checked against tabulated enthalpies (of metal halides, carbonyls and RuO₄), all four methods put the way from the gaseous precursor to the film too far uphill, by a mean 1.6 to 1.9 eV a molecule (47% to 57% of the mean size). Their spread doesn't show this error, and how it's shared among the steps is unknown.", "A random 162 steps were searched again on PET-MAD alone, about three times as hard and from another seed. In rev-vdW-DF2 its top was over 0.1 eV lower (about 14% of a typical barrier) in 24, and that much higher in 11. Only 10 of the lower ones were converged saddles that lead to the products, and those were at most 0.5 eV lower.", "As a test of the program alone, VASP made r²SCAN+rVV10 single points on the same structures for 1099 steps of smaller fragments without spin. Its barriers differed from our DFT code's by a mean 0.004 eV (0.6% of their mean size), and by at most 0.03."], "outcome": "The top is a saddle that was converged on DFT's forces, with a negative curvature along its mode. DFT relaxations from its two sides gave the structures before and after it. Those could stop at 0.05 eV/Å, so either may be a shelf and no true minimum.", "top_above_the_reactants_eV": {"rev-vdW-DF2": 0.87, "r²SCAN+rVV10": 0.92, "optB88-vdW": 0.76, "RPBE": 0.56, "range": "0.36 eV, 46% of their mean size (0.16 eV without RPBE)"}, "reaction_energy_eV": {"rev-vdW-DF2": 0.22, "r²SCAN+rVV10": 0.14, "optB88-vdW": 0.18, "RPBE": -0.03, "range": "0.25 eV, 175% of their mean size (0.08 eV without RPBE)", "signs": "too near zero to tell"}, "rates": {"about": "By transition-state theory, at kT/h over the highest in free energy of the top and the two sides, with no tunnelling, diffusion or count of equivalent paths. Where two fragments meet, a constant is per site, and is to be multiplied by both coverages. The adsorbate's atoms vibrate harmonically on a rigid slab, with imaginary modes and those under 50 cm⁻¹ raised to that, which understates the entropy of what is loosely bound.", "°C": [200, 300, 400], "forward": {"rev-vdW-DF2_zero_point_change_to_the_top_eV": -0.03, "rev-vdW-DF2_prefactor_over_the_top_at_300_°C_per_s": "1.0e+13", "log10_rate_constant_per_s": {"rev-vdW-DF2": [3.9, 5.6, 6.7], "r²SCAN+rVV10": [3.4, 5.1, 6.3], "optB88-vdW": [5.1, 6.5, 7.5], "RPBE": [7.3, 8.3, 9.1], "range": [3.9, 3.2, 2.8], "range_without_RPBE": [1.7, 1.4, 1.2]}}, "backward": {"rev-vdW-DF2_zero_point_change_to_the_top_eV": -0.01, "rev-vdW-DF2_prefactor_over_the_top_at_300_°C_per_s": "4.0e+12", "log10_rate_constant_per_s": {"rev-vdW-DF2": [5.7, 6.9, 7.8], "r²SCAN+rVV10": [4.3, 5.8, 6.8], "optB88-vdW": [6.5, 7.6, 8.3], "RPBE": [6.5, 7.5, 8.3], "range": [2.2, 1.8, 1.5], "range_without_RPBE": [2.2, 1.8, 1.5]}}}, "in_rev-vdW-DF2": {"apart": {"Ru(cyclo[CCHCHCHCHCH])(chd)*": "Ru to 2 Ru and 2 Si; C to 1 Ru (×2)", "Ru(chd)*": "Ru to 2 Ru and 2 Si", "cyclo[CCHCHCHCHCH]*": "C to 1 Si; C to 1 Ru (×2)"}, "along_the_path": {"before": {"eV_against_the_top_on_the_structures_mesh": -0.28, "parting_Ru1–C16_Å": 2.12, "bonded": "Ru to 2 Ru and 2 Si; C to 1 Ru"}, "top": {"eV_against_the_top_on_the_structures_mesh": 0.0, "parting_Ru1–C16_Å": 2.48, "bonded": "Ru to 2 Ru and 2 Si; C to 1 Ru"}, "after": {"eV_against_the_top_on_the_structures_mesh": -0.19, "parting_Ru1–C16_Å": 3.88, "bonded": "Ru to 2 Ru and 2 Si; C to 1 Ru"}}, "at_the_top": {"bonds_to_the_slab_Å": {"Ru1–Si(s)": [2.33, 2.43], "Ru1–Ru(s)": [2.9, 2.99], "C16–Ru(s)": [2.28]}, "own_bonds_Å": {"Ru1–C2": 2.19, "Ru1–C4": 2.18, "C2–C4": 1.43, "Ru1–C6": 2.24, "C4–C6": 1.42, "C6–C8": 1.51, "C8–C11": 1.54, "Ru1–C14": 2.25, "C2–C14": 1.42, "C11–C14": 1.51, "Ru1–C16": 2.48, "C16–C17": 1.42, "C17–C19": 1.4, "C19–C21": 1.4, "C21–C23": 1.4, "C16–C25": 1.42, "C23–C25": 1.39}, "bader_charge_e": -0.38, "bader_charges_e": {"Ru1": 0.02, "C2": -0.1, "C4": -0.1, "C6": -0.09, "C8": 0.04, "C11": 0.04, "C14": -0.1, "C16": -0.26, "C17": -0.04, "C19": -0.02, "C21": -0.02, "C23": -0.03, "C25": -0.02}, "work_function_eV": {"clean": 5.13, "with_it": 4.24}, "d_band_centre_of_the_bonded_atoms_when_clean_eV": -1.32, "largest_move_of_a_slab_atom_Å": 0.22, "wavenumbers_cm-1": "76i 48 53 62 80 109 128 137 142 157 166 184 214 258 307 336 366 413 420 525 544 573 601 602 678 700 768 797 810 825 833 878 894 907 924 948 952 971 973 978 992 996 1032 1057 1063 1101 1121 1148 1151 1176 1208 1244 1273 1294 1313 1315 1381 1396 1398 1412 1431 1434 1444 1532 1540 2760 2898 2912 2926 3027 3052 3053 3064 3072 3080 3082 3093 3113", "structure_Å": "Ru1 0.00 0.00 1.86; C2 0.61 -0.81 3.80; H3 0.15 -1.74 4.12; C4 -0.04 0.44 3.99; H5 -1.02 0.49 4.48; C6 0.55 1.57 3.36; H7 -0.03 2.50 3.33; C8 2.05 1.72 3.40; H9 2.37 2.46 2.64; H10 2.34 2.16 4.37; C11 2.76 0.37 3.18; H12 3.44 0.42 2.30; H13 3.42 0.13 4.04; C14 1.78 -0.76 2.99; H15 2.22 -1.72 2.70; C16 -2.46 0.19 2.09; C17 -2.68 -1.04 2.77; H18 -2.37 -1.97 2.30; C19 -3.27 -1.10 4.03; H20 -3.43 -2.07 4.50; C21 -3.70 0.07 4.66; H22 -4.19 0.02 5.63; C23 -3.47 1.31 4.05; H24 -3.77 2.23 4.54; C25 -2.84 1.37 2.80; H26 -2.63 2.35 2.38; Si(s) -0.97 -0.66 -0.16; Si(s) 1.42 1.09 0.21; Ru(s) -0.90 2.00 -0.17; Ru(s) 1.51 -1.46 -0.14; Ru(s) -3.24 0.27 -0.05"}}, "notes": ["Whatever has over nine atoms other than H is in a wider cell than the rest. Each energy is taken against its own cell's clean slab."], "run_times": ["a search for a fragment's poses with the learned potential PET-MAD (138 atoms): 1,685 s on 16 vCPUs (AMD EPYC).", "a search for a step's saddles with the learned potential PET-MAD (138 atoms): 2,041 s on 16 vCPUs (AMD EPYC).", "rev-vdW-DF2 search for a saddle and its ends in our DFT code, with the learned potential PET-MAD choosing the steps, 2 runs (138 atoms): 1,969 to 5,651 s each on 16 vCPUs (AMD EPYC, Intel Xeon).", "rev-vdW-DF2 relaxation of a slab in our DFT code (112 atoms): 51 s on 16 vCPUs (AMD EPYC).", "rev-vdW-DF2 single point on a slab in our DFT code, with a search for lower electronic states, 3 runs (112 to 138 atoms): 32 to 1,188 s each on 16 vCPUs (AMD EPYC, Intel Xeon).", "r²SCAN+rVV10 single point on a slab in our DFT code, with a search for lower electronic states, 2 runs (112 to 138 atoms): 232 to 247 s each on 16 vCPUs (AMD EPYC).", "optB88-vdW single point on a slab in our DFT code, with a search for lower electronic states, 2 runs (112 to 138 atoms): 64 to 94 s each on 16 vCPUs (AMD EPYC).", "RPBE single point on a slab in our DFT code, with a search for lower electronic states, 2 runs (112 to 138 atoms): 51 to 84 s each on 16 vCPUs (AMD EPYC).", "searches for saddles and their ends with a learned potential, and not DFT (138 atoms): 29 s on one shared H100.", "rev-vdW-DF2 force constants of an adsorbate by finite differences in our DFT code, 5 runs (138 atoms): 795 to 4,252 s each on 16 vCPUs (AMD EPYC, Intel Xeon)."]}